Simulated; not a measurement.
{"formula": "BaPtRhO6", "space_group": "P312", "property": "band gap", "method": {"name": "HSE06, without phonons or spin–orbit coupling", "program": "dft", "known_error": "In our one test on a magnet of a 4d or 5d metal HSE06's gap was about 2 eV wider than the measured one, and in 44 magnetic insulators of 3d metals it missed by 0.7 eV on average."}, "notes": ["Whether the gap is direct is judged in the zone of the magnetic cell, which is twice as large as the crystal's primitive cell and folds its bands.", "HSE06 with spin–orbit coupling isn't set up here for magnets.", "Spin–orbit coupling, which is left out, may change this gap.", "The remaining notes are on the crystal's structure and ground state.", "The ground state's two gaps alone don't show whether spin–orbit coupling has inverted the bands.", "The magnetic orders were compared without spin–orbit coupling, which is strong on Rh, and can change which is lowest.", "r²SCAN can choose the wrong magnetic order, or give one to a crystal that really has none."], "caution": "Some of these results are doubtful; see the notes after them.", "structure": {"cell": {"a": 5.234, "c": 5.748}, "sites": [["Ba", "1a", 0, 0, 0], ["Pt", "1d", "1/3", "2/3", 0.5], ["Rh", "1f", "2/3", "1/3", 0.5], ["O", "6l", 0.3768, 0.004, 0.3139]], "relaxed_in": "r²SCAN", "starting_structure": "a calculated one from the Alexandria database"}, "values": {"band_gap_eV": 0.49, "gap_type": "indirect", "least_direct_gap_eV": 0.62, "band_gap_with_spin_orbit_eV": null}, "ground_state": {"method": "r²SCAN", "program": "dft", "energy_above_hull_meV_per_atom": 53, "band_gap_eV": 0.05, "band_gap_with_spin_orbit_eV": 0.07, "magnetic_order": "antiferromagnetic", "kind_of_order_is_decided_in_this_method": false}, "notes_on_the_results": {"notes": ["HSE06 can hold up moments and open a false gap in a compound of a 4d or 5d metal that is really a metal, as many ruthenates and molybdates are.", "The remaining notes are on the crystal's structure and ground state.", "The magnetic order is undecided, since the lowest states are too close to rank with confidence.", "The Rh ions lie on a symmetry axis and, by a rough count from the net moment, may have their d level partly filled, and no run started from a Jahn–Teller distortion that alternates from ion to ion. So r²SCAN could have missed a gap that needs such a distortion, or an order of the orbitals or charges."]}, "run_times": {"this_property": ["HSE06 single point with band energies, 2 runs (18 atoms, 32 k-points, spin-polarised): 90 s (bands at 3 k-points) and 3.3 min (bands at 20 k-points) on 16 vCPUs (AMD EPYC).", "PBEsol+U single point, 7 runs (18 atoms, 12 k-points, spin-polarised): 11 to 15 s each on 4 vCPUs (AMD EPYC), summing to 87 s.", "PBEsol+U search for the lowest filling of the orbitals (18 atoms, 12 k-points, spin-polarised, light settings): 37 s on 4 vCPUs (AMD EPYC).", "HSE06 single point with band energies (18 atoms, 32 k-points, bands at 3 k-points, spin-polarised): 2.4 min on 16 vCPUs (AMD EPYC).", "Together these used 2.1 vCPU-hours."]}}